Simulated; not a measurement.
{"formula": "Rh", "space_group": "Fm-3m", "property": "relaxed structure and ground state", "method": {"name": "AM05", "program": "VASP 6.6.1", "in_general": "The crystal is relaxed with density functional theory in VASP, a plane-wave PAW code, using AM05, a GGA functional, with spin. DFT starts from a learned potential's guess (PET-MAD or PET-OMat) where that lies near the starting structure, and from the starting structure too where the guess goes far. A few collinear magnetic orders are tried wherever a moment survives, and the relaxation keeps the starting symmetry unless such an order lowers it. All this is at 0 K, for perfectly ordered crystals, without zero-point energy, spin–orbit coupling, a Hubbard U or long-range dispersion forces. VASP gives the energies, forces and stresses, and our own optimiser moves the atoms and the cell, with the stress corrected for the finite cutoff."}, "structure": {"cell": {"a": 3.773}, "sites": [["Rh", "4a", 0, 0, 0]], "relaxed_in": "AM05", "starting_structure": "a measured one from the Crystallography Open Database", "before_relaxation": {"space_group": "Fm-3m", "cell": {"a": 3.803}, "sites": [["Rh", "4a", 0, 0, 0]]}}, "values": {"volume_Å3_per_atom": 13.42, "density_g_per_cm3": 12.73, "formation_energy_eV_per_atom": 0.0, "band_gap_eV": 0.0, "magnetic_order": "none"}, "measured": ["Measured at an unlisted temperature: a = 3.803 Å (Wyckoff, Crystal Structures, volume 1, 1963; COD 9008482). The relaxed volume is 2.4% smaller."], "notes_on_the_results": {"notes": ["Relaxed Rh: space group Fm-3m, 1 atom in the primitive cell, 13.42 Å³ per atom, 12.73 g/cm³", "Neighbours: Rh has 12 Rh at 2.67 Å [cuboctahedron].", "Formation energy: 0.000 eV per atom, from fcc Rh (space group Fm-3m).", "Magnetism: no moments. No lower state came from starting with parallel or opposed spins.", "Band gap (AM05): none, so it is a metal. The density of states at the Fermi level, averaged over about 0.1 eV, is 1.24 per eV per atom."]}, "run_times": {"this_calculation": ["VASP, AM05 single point, 5 runs (light settings): from 9 s (1 atom, 14×14×14 k-mesh) to 12 s (1 atom, 14×14×14 k-mesh, spin-polarised) on 16 vCPUs (AMD EPYC), summing to 52 s.", "The learned potential PET-OMat, finite-difference Hessian to precondition DFT's relaxation, 2 runs (1 atom): 9 s each on 4 vCPUs (Intel Xeon).", "VASP, AM05 relaxation, 2 runs (1 atom, 3 steps): 20 s (20×20×20 k-mesh) and 28 s (15×15×15 k-mesh) on 16 vCPUs.", "VASP, AM05 single point with band energies (1 atom, 15×15×15 k-mesh, bands at 256 k-points): 14 s on 16 vCPUs (AMD EPYC).", "Together these used 32 vCPU-minutes."]}}